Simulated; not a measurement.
{"formula": "TiPdAg", "space_group": "P4/nmm", "property": "orbital make-up of the electronic states", "method": {"name": "r²SCAN, with Löwdin's projections of the states", "program": "our DFT code", "known_error": "In our tests on 61 crystals, our DFT code and VASP agreed within 0.05 eV on a centre and 1 point on a share nine times in ten, but another choice of orbitals often changes a share by 10 to 60% of itself, and typically moves a centre by 0.1 eV, or by 0.3 for an early metal's d and 0.7 for a metal's p."}, "notes": ["Our DFT code projects the states on free atoms' orbitals, made orthogonal by Löwdin's method, and our own script averages over energy, so counts and shares are approximate.", "A shell's centre is the mean energy of the middle 80% of its filled states, over all its element's atoms, and its marks are the means around their 10% and 90% points. Its count includes its share of the bonds, so a formally empty shell has one too.", "Energies are from the Fermi level, and states are counted down to −12 eV, or −17 for Ti 3d. A shell may have gaps between its marks, so its centre is a mean and needn't be a level. Weight in a distant band can pull a mark far out, and the centre too.", "Densities of states are of both spins, and are converged to about 5%, except beside narrow peaks and in dips. Those at the Fermi level are averaged over about 0.1 eV, so beside a steep edge they take in its tail.", "The rest of the states lies in shells that aren't named, such as most elements' outer s, or in no orbital, as between the atoms. Most metals' empty p shells aren't projected on, so their neighbours' counts and shares take in part of that weight."], "values": {"filled_shells": {"Ti 3d": {"electrons_per_atom": 2.8, "centre_eV": -1.48, "lower_mark_eV": -4.0, "upper_mark_eV": -0.2}, "Pd 4d": {"electrons_per_atom": 9.3, "centre_eV": -3.34, "lower_mark_eV": -4.9, "upper_mark_eV": -1.9}, "Ag 4d": {"electrons_per_atom": 9.9, "centre_eV": -4.6, "lower_mark_eV": -5.8, "upper_mark_eV": -3.0}}, "states_at_the_fermi_level_per_eV_per_atom": 0.52, "mean_states_per_eV_per_atom_in_ranges_from_the_fermi_level": {"−1.5 to 0 eV": 0.7, "−0.3 to 0 eV": 0.83, "0 to 0.3 eV": 0.35, "0 to 1.5 eV": 0.58}, "shares_at_the_fermi_level_percent": {"Ti 3d": 51, "Pd 4d": 14, "Ag 4d": 2, "the rest": 32}, "states_at_the_fermi_level_per_eV_per_atom_of_its_element": {"Ti 3d": 0.8, "Pd 4d": 0.22, "Ag 4d": 0.036}}, "structure": {"origin_choice": 2, "cell": {"a": 3.152, "c": 9.814}, "sites": [["Ti", "2c", 0.25, 0.25, 0.0894], ["Pd", "2c", 0.25, 0.25, 0.7695], ["Ag", "2c", 0.25, 0.25, 0.4124]], "relaxed_in": "r²SCAN", "starting_structure": "a calculated one from the Alexandria database"}, "ground_state": {"method": "r²SCAN", "program": "our DFT code", "energy_above_hull_meV_per_atom": 24, "magnetic_order": "none"}, "notes_on_the_results": {"notes": ["Within 1.5 eV of the Fermi level the density of states, per eV and atom and averaged over about 0.1 eV, is highest (1.32) at −0.55 eV. It stays above half of that from −0.78 to −0.03 eV. Within 1.5 eV of the Fermi level it is lowest (0.30) at the lower end of that range."]}, "run_times": {"this_property": ["Our DFT code, r²SCAN single point with density of states (6 atoms, 484 k-points, 3,087-point k-mesh for the density of states): 27 s on 4 vCPUs (AMD EPYC)."]}}